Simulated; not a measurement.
{"formula": "MoTe2O7", "space_group": "P2_1/c", "property": "surface energy and band edges", "of": {"face": "(0 0 1)", "termination": "O, with MoO2 at 0.26 Å beneath it as cut"}, "method": {"name": "r²SCAN on a slab, with HSE06 for the band edges that are marked so", "program": "dft", "known_error": "In our tests on ten faces, ionisation energies were on average 0.4 eV off in HSE06 and 0.8 in r²SCAN, and up to 1.1 and 1.7 too low (MgO), and seven faces' affinities 0.3 and 0.4 eV off on average, and up to 0.9 and 1.2; the surface energy is untested."}, "notes": ["The band edges are the crystal's own, and leave out the face's states in the gap.", "The cut breaks 5.3 Mo–O (1.94 Å) bonds per nm², for the two new faces together.", "The slab is bare and stoichiometric. A learned potential (PET-OMat) chose its cut and starting positions, from which r²SCAN relaxed it, with its middle held. A reconstruction may have been missed.", "The values leave out spin–orbit coupling.", "The remaining notes are on the crystal's structure and ground state.", "In a wide-gap oxide of Ti, V, Nb, Ta, Mo or W, the gap in r²SCAN is typically 0 to 15% below the measured edge of absorption, by our tests."], "caution": "Some of these results are doubtful; see the notes after them.", "structure": {"cell": {"a": 4.32, "b": 8.768, "c": 15.916, "beta": 95.76}, "sites": [["Mo", "4e", 0.1236, 0.1348, 0.0679], ["Te", "4e", 0.1597, 0.5379, 0.7747], ["Te", "4e", 0.3007, 0.7008, 0.1096], ["O", "4e", 0.0302, 0.6053, 0.55], ["O", "4e", 0.0333, 0.1742, 0.5635], ["O", "4e", 0.0604, 0.1016, 0.1845], ["O", "4e", 0.0939, 0.1461, 0.356], ["O", "4e", 0.4212, 0.6579, 0.6945], ["O", "4e", 0.4267, 0.5256, 0.1898], ["O", "4e", 0.4808, 0.6267, 0.4322]], "relaxed_in": "r²SCAN", "starting_structure": "a measured one from the Crystallography Open Database", "slab": {"atoms": 80, "thickness_A": 31.7, "surface_cell": {"a": 4.32, "b": 8.77, "gamma": 90.0}}}, "values": {"surface_energy_J_per_m2": 0.33, "ionisation_energy_eV": 7.97, "electron_affinity_eV": 4.82, "ionisation_energy_hse06_eV": 8.54, "electron_affinity_hse06_eV": 4.51, "gap_at_face_eV": 2.79, "filled_surface_states_above_valence_top_eV": 0.37, "tensile_surface_stress_averaged_over_directions_N_per_m": -0.1, "outer_atoms_move_out_from_slab_middle_A": {"O": 0.13}}, "ground_state": {"method": "r²SCAN", "program": "dft", "energy_above_hull_meV_per_atom": 0, "magnetic_order": "none"}, "notes_on_the_results": {"notes": ["Relaxing moves O atoms by up to 1.2 Å, so the values are of a face that has rearranged, and may no longer end as it was cut."]}, "run_times": {"this_property": ["The learned potential PET-OMat, first guess at the structure, which DFT may not use (40 atoms): 14 s on 4 vCPUs (AMD EPYC).", "The learned potential PET-OMat, screening and relaxations of candidate slabs, 4 runs: from 2.2 min (at most 128 atoms, 1 face) to 16 min (at most 128 atoms, 13 faces) on 16 vCPUs, summing to 30 min.", "r²SCAN relaxation in a fixed cell (40 atoms, 8 k-points, cell with vacuum, 8 steps): 54 s on 4 vCPUs (Intel Xeon 6975P-C).", "r²SCAN single point, 3 runs (40 atoms): from 21 s (30 k-points) to 51 s (15 k-points, cell with vacuum) on 4 vCPUs, summing to 1.7 min.", "r²SCAN relaxation in a fixed cell, 5 runs (cell with vacuum): from 40 s (80 atoms, 4 k-points, 8 steps) to 2.4 min (120 atoms, 8 k-points, 5 steps) on 16 vCPUs (Intel Xeon), summing to 6.9 min.", "r²SCAN single point, 8 runs: from 10 s (40 atoms, 30 k-points) to 2.1 min (120 atoms, 10 k-points, cell with vacuum) on 16 vCPUs (Intel Xeon), summing to 6.5 min.", "r²SCAN single point (40 atoms, 6 k-points, cell with vacuum): 26 s on 4 vCPUs (Intel Xeon).", "r²SCAN single point with band energies, 4 runs: from 7 s (40 atoms, 20 k-points, bands at 1 k-point) to 7.9 min (120 atoms, 10 k-points, bands at 26 k-points, cell with vacuum) on 16 vCPUs, summing to 11 min.", "r²SCAN single point with band energies (40 atoms, 18 k-points, bands at 1 k-point): 19 s on 4 vCPUs (Intel Xeon).", "HSE06 single point with band energies (40 atoms, 18 k-points, bands at 3 k-points): 40 s on 32 vCPUs (Intel Xeon).", "HSE06 single point, 3 runs (cell with vacuum): from 49 s (40 atoms, 6 k-points) to 3.0 min (80 atoms, 3 k-points) on 16 vCPUs (Intel Xeon), summing to 6.2 min.", "Together these used 17 vCPU-hours.", "These runs were for 3 cuts of its faces together."]}}